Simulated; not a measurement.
{"material": "amorphous SiO₂/largely crystalline HfO₂ with an oxide layer of 75% Pa and 25% V", "family": "dipole layers between amorphous silica and largely crystalline hafnia", "design": {"dopant": "V", "codopant": "Pa", "share": 75}, "added_cations_1e14_per_cm2": {"Pa": 5.44, "V": 1.81}, "method": "Learned potentials made this structure. NEP89 quenched the two films, and PET-MAD relaxed them, and then, with every mass set to 25 u, melted the middle of the stack at 5000 K, held it at 3200 K for 4.5 ps, cooled it to 1400 K in 9 ps and then to 100 K, and relaxed it. r²SCAN at 500 eV (PAW, Γ point, dipole correction) then relaxed it for up to 12 steps, towards 0.12 eV/Å. Atoms tagged 0 stayed where the potentials put them, and those tagged 2 moved as one body. The undoped stacks' and crystalline oxides' values were calculated beforehand in the DFT code, with the same PAW files. A threshold shift is the vacuum step of a blank, which is the same stack with a layer of HfO₂, less this stack's.", "check_against_measurements": "This method missed its check: for six elements, differences between mean shifts were 0.32 V off, where 0.25 was allowed and predicting no change gives 0.44. That supports a large change's direction, and not its size. The other quantities are unchecked. No measured shift was compared for Pa. No measured shift was compared for V.", "limits": "There is no silicon channel, gate metal or fixed charge, and the layer was put at the interface by hand. The potentials have no explicit long-range electrostatics. PET-MAD's energies favour large dipoles more than r²SCAN's do, so it probably exaggerates differences between layers. The slab's free faces can set its gap. The melt's height is fixed by an assumed volume for each oxide, which the added thickness mostly repeats.", "note": "This is one small glass. Its step scatters from glass to glass by 0.6 to 1.2 V, depending on the layer, so only the mean of many is a prediction. A state's shares are as the DFT code divides it among the atoms, and another division would give other shares.", "zero_of_the_shifts": "The blank only adds HfO₂ to HfO₂, which should shift nothing, yet its vacuum step lies 0.26 ± 0.05 V from that of the stack with no layer, for an unknown cause. So the zero of these shifts is unsure by about that much, and those from the blank were mostly more negative than the measured ones.", "threshold_shift_of_all_cells_V": {"mean": -0.267, "standard_error": 0.06, "cells": 127, "mean_from_the_stack_with_no_layer": -0.001}, "r2SCAN": {"vacuum_step_hafnia_less_silica_eV": -1.212, "slab_gap_eV": 2.033, "highest_filled_state_shares": {"O": 0.7, "Si": 0.0, "Hf": 0.0, "V": 0.01, "Pa": 0.29}, "lowest_empty_state_shares": {"O": 0.22, "Si": 0.0, "Hf": 0.01, "V": 0.7, "Pa": 0.07}, "threshold_shift_V": 0.244, "largest_force_left_eV_per_angstrom": 0.398, "dopants": {"Pa": {"effective_coordination_number": 4.88, "oxygen_bond_angstrom": 2.156, "share_of_its_oxygens_on_Si": 0.11, "share_of_its_oxygens_on_Hf": 0.64}, "V": {"effective_coordination_number": 4.2, "oxygen_bond_angstrom": 1.751, "share_of_its_oxygens_on_Si": 0.0, "share_of_its_oxygens_on_Hf": 0.67}}, "Si_O_Si_bridges": 45, "oxygens_on_one_Si": 6, "O_O_bonds": 0}, "structure_from_the_learned_potentials": {"cell_angstrom": [10.5, 10.5, 30.0], "elements": "O O O Si O O Si O O Si Si Si O O Si Si O Si O Si O Si Si Si O O Si O Si O O O Si Si O O Si O O Si O O Si O O O O O O O O O O Si O Si Si O O Si O O O O O O O O Si O O O O Hf Hf O O O O O O O O Hf Hf O O Hf O O O Hf O O O O Hf Hf O O O O Hf O Hf O O O Hf O Hf Hf O O O O O Hf Hf Hf O O O Hf Hf O O Hf O Hf O O O Hf O Hf O O O O Hf O Hf O O V O O O O O O Pa Pa O O O Pa O O V Pa O O O O O Pa O O Pa O", "tags": "0110111100111100010000100000110111010111101111010000110011100111100010102121122122212112121111111122221112222122121112211221221112222211211222111111111111111111111111111111", "positions_angstrom": [[9.99, 1.163, 5.455], [6.895, 0.502, 11.28], [4.12, 6.952, 13.578], [6.334, 0.602, 7.244], [10.268, 7.982, 9.351], [6.963, 4.995, 12.305], [5.936, 3.714, 12.439], [2.311, 10.397, 12.035], [8.33, 4.993, 7.947], [7.31, 4.896, 9.211], [10.418, 1.633, 9.334], [4.23, 8.982, 9.78], [8.361, 9.182, 10.446], [0.247, 2.839, 10.33], [10.016, 8.405, 7.835], [2.273, 7.023, 7.065], [2.165, 5.665, 6.167], [7.324, 6.424, 11.621], [5.89, 4.426, 8.531], [10.462, 2.546, 6.244], [2.137, 4.033, 8.236], [7.879, 7.685, 6.021], [2.89, 4.336, 12.252], [8.198, 4.75, 6.33], [9.816, 9.944, 7.334], [5.176, 10.099, 6.692], [4.969, 8.501, 6.914], [7.59, 0.715, 6.226], [5.426, 1.15, 11.203], [6.903, 6.235, 10.051], [8.616, 7.689, 7.459], [2.942, 0.363, 14.562], [9.956, 4.216, 10.632], [9.587, 8.21, 10.803], [2.608, 6.528, 8.59], [8.382, 4.115, 10.186], [9.007, 10.452, 6.009], [10.211, 1.354, 14.178], [2.817, 4.836, 10.702], [7.799, 0.107, 10.007], [8.115, 0.334, 16.175], [3.49, 7.952, 6.47], [4.857, 7.908, 12.516], [8.892, 6.935, 11.561], [8.921, 1.194, 9.704], [4.479, 1.282, 12.505], [8.546, 9.016, 5.258], [9.945, 4.311, 12.252], [6.987, 0.029, 8.61], [0.841, 7.789, 7.114], [8.214, 6.169, 5.488], [1.482, 3.083, 5.883], [4.475, 7.904, 10.964], [3.521, 0.12, 13.081], [6.249, 7.796, 6.176], [5.566, 3.624, 7.132], [1.979, 5.202, 9.371], [6.452, 7.486, 12.534], [0.894, 0.415, 9.743], [2.477, 4.132, 6.651], [10.492, 2.224, 7.826], [5.826, 2.758, 11.079], [4.684, 0.054, 10.16], [2.603, 9.088, 9.726], [2.08, 2.962, 12.584], [5.664, 2.043, 7.445], [4.088, 3.887, 6.504], [4.992, 8.235, 8.503], [1.543, 9.814, 10.739], [6.736, 4.058, 6.084], [0.404, 5.323, 9.861], [9.41, 3.754, 5.9], [3.741, 0.457, 22.728], [9.262, 0.464, 20.661], [2.329, 5.714, 23.213], [4.57, 9.379, 13.098], [10.27, 9.283, 20.397], [8.95, 2.216, 24.693], [8.952, 9.211, 24.694], [6.526, 9.102, 15.141], [1.214, 0.465, 22.928], [6.465, 3.966, 22.928], [0.892, 9.215, 24.74], [6.994, 3.907, 15.452], [10.246, 0.464, 24.32], [4.838, 1.932, 20.091], [2.062, 5.328, 13.254], [2.33, 9.214, 23.214], [1.355, 2.843, 15.69], [8.951, 5.716, 24.696], [5.419, 4.336, 19.564], [6.65, 2.268, 19.228], [8.069, 7.497, 19.139], [0.308, 2.887, 18.209], [2.816, 0.469, 18.408], [4.775, 9.463, 20.234], [2.792, 9.758, 16.171], [2.383, 6.629, 14.785], [8.993, 7.459, 22.736], [3.7, 9.212, 24.686], [8.994, 0.46, 22.737], [0.891, 2.215, 24.741], [3.383, 0.418, 20.377], [2.47, 9.18, 21.081], [3.766, 3.79, 20.655], [6.466, 0.467, 22.928], [3.74, 3.961, 22.73], [1.212, 3.964, 22.925], [4.993, 7.464, 24.315], [0.04, 5.926, 20.445], [7.581, 9.215, 23.221], [2.328, 2.215, 23.213], [7.769, 9.337, 21.049], [6.139, 2.214, 24.742], [7.973, 5.748, 21.122], [2.957, 5.68, 21.149], [2.527, 2.21, 21.081], [4.993, 0.463, 24.314], [10.246, 3.964, 24.319], [3.966, 5.367, 17.794], [3.29, 6.97, 18.716], [1.215, 7.464, 22.927], [6.466, 7.466, 22.93], [6.949, 5.729, 19.329], [4.993, 3.964, 24.314], [6.14, 5.714, 24.742], [2.699, 4.159, 18.989], [9.359, 7.555, 20.667], [0.348, 5.816, 15.078], [7.58, 2.215, 23.22], [3.698, 2.212, 24.684], [3.7, 5.716, 24.685], [0.893, 5.713, 24.74], [10.245, 7.463, 24.319], [9.036, 8.996, 13.551], [3.661, 7.546, 20.547], [3.742, 7.46, 22.729], [7.637, 1.958, 20.974], [9.026, 3.446, 15.374], [8.99, 3.963, 22.737], [7.58, 5.715, 23.222], [6.14, 9.216, 24.741], [6.517, 8.93, 19.499], [5.925, 5.992, 17.549], [2.763, 5.452, 16.279], [6.38, 10.116, 16.645], [7.111, 2.753, 17.112], [3.864, 7.977, 15.993], [6.51, 2.996, 13.783], [5.42, 5.196, 15.217], [10.376, 2.146, 20.907], [5.656, 7.114, 20.16], [9.359, 1.929, 16.909], [0.411, 3.405, 13.899], [4.825, 0.164, 16.402], [0.836, 0.108, 16.475], [9.572, 5.574, 17.564], [9.816, 4.018, 20.454], [9.524, 7.968, 16.271], [6.232, 8.572, 17.464], [9.503, 6.281, 16.1], [2.369, 2.523, 17.529], [7.856, 5.864, 15.386], [4.161, 3.212, 17.092], [8.885, 1.112, 18.766], [6.521, 0.298, 18.5], [0.392, 8.907, 11.506], [10.072, 9.743, 14.87], [1.585, 8.502, 14.998], [4.442, 4.278, 12.65], [5.9, 7.139, 15.48], [8.049, 3.941, 19.203]]}, "structure_after_r2SCAN": {"cell_angstrom": [10.5, 10.5, 30.0], "elements": "O O O Si O O Si O O Si Si Si O O Si Si O Si O Si O Si Si Si O O Si O Si O O O Si Si O O Si O O Si O O Si O O O O O O O O O O Si O Si Si O O Si O O O O O O O O Si O O O O Hf Hf O O O O O O O O Hf Hf O O Hf O O O Hf O O O O Hf Hf O O O O Hf O Hf O O O Hf O Hf Hf O O O O O Hf Hf Hf O O O Hf Hf O O Hf O Hf O O O Hf O Hf O O O O Hf O Hf O O V O O O O O O Pa Pa O O O Pa O O V Pa O O O O O Pa O O Pa O", "tags": "0110111100111100010000100000110111010111101111010000110011100111100010102121122122212112121111111122221112222122121112211221221112222211211222111111111111111111111111111111", "positions_angstrom": [[9.99, 1.163, 5.455], [6.943, 0.528, 11.28], [4.172, 7.006, 13.472], [6.334, 0.602, 7.244], [10.275, 8.008, 9.349], [7.028, 5.033, 12.278], [6.008, 3.766, 12.489], [2.415, 10.338, 12.148], [8.33, 4.993, 7.947], [7.31, 4.896, 9.211], [10.458, 1.659, 9.347], [4.285, 9.06, 9.756], [8.397, 9.206, 10.479], [0.25, 2.885, 10.326], [10.016, 8.405, 7.835], [2.273, 7.023, 7.065], [2.165, 5.665, 6.167], [7.394, 6.44, 11.58], [5.89, 4.426, 8.531], [10.462, 2.546, 6.244], [2.137, 4.033, 8.236], [7.879, 7.685, 6.021], [2.973, 4.354, 12.198], [8.198, 4.75, 6.33], [9.816, 9.944, 7.334], [5.176, 10.099, 6.692], [4.969, 8.501, 6.914], [7.59, 0.715, 6.226], [5.489, 1.207, 11.207], [6.937, 6.262, 10.023], [8.616, 7.689, 7.459], [3.244, 0.333, 14.689], [9.965, 4.264, 10.609], [9.645, 8.252, 10.817], [2.608, 6.528, 8.59], [8.393, 4.128, 10.178], [9.007, 10.452, 6.009], [10.464, 1.424, 14.049], [2.877, 4.847, 10.656], [7.827, 0.115, 9.998], [8.631, 0.233, 16.014], [3.49, 7.952, 6.47], [4.936, 7.961, 12.453], [8.956, 6.949, 11.533], [8.97, 1.174, 9.689], [4.546, 1.327, 12.515], [8.546, 9.016, 5.258], [9.976, 4.395, 12.22], [6.987, 0.029, 8.61], [0.841, 7.789, 7.114], [8.214, 6.169, 5.488], [1.482, 3.083, 5.883], [4.556, 7.981, 10.922], [3.675, 0.132, 13.139], [6.249, 7.796, 6.176], [5.566, 3.624, 7.132], [1.993, 5.208, 9.359], [6.527, 7.509, 12.506], [0.991, 0.511, 9.827], [2.477, 4.132, 6.651], [10.492, 2.224, 7.826], [5.914, 2.804, 11.123], [4.726, 0.134, 10.148], [2.663, 9.162, 9.728], [2.161, 2.984, 12.534], [5.664, 2.043, 7.445], [4.088, 3.887, 6.504], [4.992, 8.235, 8.503], [1.639, 9.873, 10.78], [6.736, 4.058, 6.084], [0.423, 5.355, 9.836], [9.41, 3.754, 5.9], [4.597, -0.019, 22.456], [10.03, -0.019, 20.378], [3.184, 5.238, 22.941], [4.754, 9.42, 13.096], [11.064, 8.824, 20.101], [9.805, 1.739, 24.42], [9.807, 8.735, 24.421], [6.968, 9.063, 14.895], [2.069, -0.012, 22.655], [7.32, 3.489, 22.656], [1.747, 8.739, 24.467], [7.107, 3.884, 15.634], [11.101, -0.013, 24.048], [5.543, 1.402, 19.71], [2.15, 5.345, 13.2], [3.185, 8.738, 22.941], [1.36, 2.921, 15.709], [9.806, 5.239, 24.423], [6.517, 3.737, 19.704], [7.414, 1.85, 19.139], [8.863, 7.092, 18.939], [1.118, 2.69, 18.235], [3.334, 0.064, 18.085], [5.533, 9.004, 19.942], [3.224, 9.569, 16.24], [2.582, 6.56, 14.771], [9.848, 6.982, 22.463], [4.555, 8.736, 24.414], [9.849, -0.017, 22.464], [1.747, 1.739, 24.468], [4.1, -0.046, 20.066], [3.27, 8.7, 20.813], [4.639, 3.333, 20.367], [7.321, -0.01, 22.655], [4.596, 3.485, 22.457], [2.068, 3.488, 22.653], [5.848, 6.988, 24.042], [0.863, 5.464, 20.089], [8.437, 8.739, 22.948], [3.183, 1.739, 22.94], [8.547, 8.913, 20.786], [6.995, 1.738, 24.469], [8.861, 5.236, 20.813], [3.797, 5.196, 20.851], [3.357, 1.773, 20.818], [5.848, -0.013, 24.041], [11.101, 3.487, 24.047], [4.474, 5.124, 17.277], [4.051, 6.636, 18.434], [2.07, 6.987, 22.654], [7.322, 6.989, 22.657], [7.868, 5.219, 18.958], [5.848, 3.488, 24.042], [6.995, 5.237, 24.47], [3.701, 3.715, 18.606], [10.195, 7.071, 20.396], [0.484, 5.766, 14.962], [8.435, 1.739, 22.947], [4.554, 1.736, 24.411], [4.556, 5.239, 24.412], [1.748, 5.237, 24.467], [11.101, 6.987, 24.046], [9.425, 8.958, 13.509], [4.507, 7.082, 20.272], [4.598, 6.984, 22.456], [8.478, 1.537, 20.809], [9.137, 3.412, 15.29], [9.846, 3.486, 22.464], [8.436, 5.239, 22.949], [6.995, 8.74, 24.468], [7.288, 8.435, 19.221], [6.599, 5.109, 17.316], [2.823, 5.312, 16.227], [6.992, 9.937, 16.54], [7.522, 2.441, 17.075], [4.22, 7.879, 15.942], [6.538, 3.132, 13.879], [5.4, 5.391, 15.265], [11.194, 1.608, 20.719], [6.463, 6.61, 19.774], [9.785, 2.025, 16.857], [0.479, 3.45, 13.809], [5.445, -0.004, 16.377], [1.03, 0.284, 16.386], [9.387, 5.318, 17.262], [10.682, 3.507, 20.307], [9.641, 7.833, 16.137], [6.835, 8.195, 17.169], [9.572, 6.202, 15.849], [2.857, 2.315, 17.111], [8.01, 5.821, 15.008], [4.531, 3.046, 16.331], [9.566, 0.824, 18.546], [7.305, -0.171, 18.326], [0.489, 8.926, 11.461], [10.401, 9.782, 14.829], [1.828, 8.413, 15.222], [4.511, 4.336, 12.632], [6.247, 7.218, 15.166], [9.037, 3.392, 18.878]]}, "run_times": ["melt and quench of 2 cells with the learned potential PET-MAD, 64 runs (172 atoms): 1,989 to 6,439 s each on 4 vCPUs (AMD EPYC, Intel Xeon).", "r²SCAN relaxation, 128 runs (172 atoms): 423 to 2,079 s each on 16 vCPUs (AMD EPYC, Intel Xeon).", "HSE06 single point, 4 runs (172 atoms): 623 to 1,666 s each on 16 vCPUs (AMD EPYC, Intel Xeon)."]}